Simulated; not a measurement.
{"formula": "GaTi4N3", "space_group": "P6_3/mmc", "property": "phonon spectrum", "method": {"name": "harmonic phonons by finite displacements in r²SCAN", "program": "The DFT code for the forces and phonopy 4.13 for the interpolation, with our own scripts for the force constants and sums", "known_error": "In our tests on crystals that r²SCAN makes metals without moments, the entropy at 298 K was typically 2% from the measured one and at worst 13% too low (13 crystals), the highest optical frequency at Γ, without any longitudinal shift, typically 4% and at worst 14% (14), and the zone's boundary wasn't tested."}, "notes": ["The force constants are from frozen waves at 8 distinct wavevectors, on a superlattice that is at least 11 Å across. The softest waves were calculated again with more k-points.", "The electrons are smeared by 0.15 eV, which weakens any anomaly that comes from the Fermi surface.", "The sums over the modes are given whether or not the crystal survives to each temperature, and leave out anharmonicity, thermal expansion and the electrons' part.", "The k-points can move a metal's low modes far: in our tests a denser mesh raised one by half in one metal, and made a large imaginary one real in another.", "An instability that the Fermi surface causes between the calculated wavevectors could be missed, as could a weak one to a uniform strain.", "The Debye temperature is that of a Debye spectrum with the same mean frequency, and can lie far from the usual one, which rests on the sound waves.", "The dispersion's lines are in the reciprocal axes of the conventional cell, and run from Γ up to the wave that doubles the primitive cell. A point with * is interpolated, which is least sure for the lowest branches, and can make a real mode imaginary."], "caution": "Some of these results are doubtful; see the notes after them.", "values": {"has_imaginary_modes": false, "highest_frequency_cm-1": 626, "optical_frequencies_at_gamma_cm-1": [69, 69, 77, 77, 108, 110, 110, 129, 141, 141, 143, 143, 202, 202, 208, 208, 213, 227, 227, 228, 230, 230, 273, 349, 356, 402, 403, 496, 496, 496, 496, 555, 557, 570, 573, 580, 580, 582, 582, 592, 592, 593, 593, 597, 605], "frequencies_at_zone_boundary_cm-1": {"A": [38, 38, 38, 38, 60, 60, 99, 99, 99, 99, 142, 142, 142, 142, 173, 173, 205, 205, 205, 205, 228, 228, 228, 228, 257, 257, 353, 353, 403, 403, 496, 496, 496, 496, 556, 556, 572, 572, 581, 581, 581, 581, 593, 593, 593, 593, 602, 602], "M": [94, 94, 139, 140, 195, 195, 232, 233, 244, 244, 259, 261, 268, 272, 272, 274, 275, 277, 290, 296, 298, 309, 327, 327, 328, 329, 350, 358, 373, 378, 511, 512, 546, 546, 546, 547, 559, 561, 582, 583, 595, 595, 603, 603, 610, 610, 621, 623], "L": [94, 94, 140, 140, 195, 195, 232, 232, 244, 244, 260, 260, 269, 269, 274, 274, 276, 276, 292, 292, 305, 305, 327, 327, 329, 329, 354, 354, 376, 376, 512, 512, 546, 546, 547, 547, 560, 560, 582, 582, 595, 595, 603, 603, 610, 610, 622, 622]}, "dispersion_cm-1": {"(ζ, 0, 0)": {"ζ = 0": [0, 0, 0, 69, 69, 77, 77, 108, 110, 110, 129, 141, 141, 143, 143, 202, 202, 208, 208, 213, 227, 227, 228, 230, 230, 273, 349, 356, 402, 403, 496, 496, 496, 496, 555, 557, 570, 573, 580, 580, 582, 582, 592, 592, 593, 593, 597, 605], "ζ = 1/4": [96, 96, 120, 125, 155, 161, 180, 181, 189, 197, 198, 199, 224, 230, 233, 235, 253, 254, 255, 262, 266, 271, 283, 286, 293, 305, 336, 345, 354, 358, 502, 502, 531, 532, 553, 555, 566, 567, 572, 573, 596, 596, 598, 599, 602, 602, 605, 606], "ζ = 1/2": [94, 94, 139, 140, 195, 195, 232, 233, 244, 244, 259, 261, 268, 272, 272, 274, 275, 277, 290, 296, 298, 309, 327, 327, 328, 329, 350, 358, 373, 378, 511, 512, 546, 546, 546, 547, 559, 561, 582, 583, 595, 595, 603, 603, 610, 610, 621, 623]}, "(ζ, ζ, 0)": {"ζ = 0": [0, 0, 0, 69, 69, 77, 77, 108, 110, 110, 129, 141, 141, 143, 143, 202, 202, 208, 208, 213, 227, 227, 228, 230, 230, 273, 349, 356, 402, 403, 496, 496, 496, 496, 555, 557, 570, 573, 580, 580, 582, 582, 592, 592, 593, 593, 597, 605], "ζ = 1/3*": [120, 121, 137, 137, 193, 193, 237, 237, 239, 239, 267, 267, 277, 278, 291, 291, 295, 295, 309, 309, 314, 314, 319, 324, 336, 339, 339, 339, 344, 344, 543, 543, 543, 543, 547, 548, 560, 560, 563, 563, 617, 617, 618, 618, 621, 623, 624, 626], "ζ = 1/2": [94, 94, 139, 140, 195, 195, 232, 233, 244, 244, 259, 261, 268, 272, 272, 274, 275, 277, 290, 296, 298, 309, 327, 327, 328, 329, 350, 358, 373, 378, 511, 512, 546, 546, 546, 547, 559, 561, 582, 583, 595, 595, 603, 603, 610, 610, 621, 623]}, "(0, 0, ζ)": {"ζ = 0": [0, 0, 0, 69, 69, 77, 77, 108, 110, 110, 129, 141, 141, 143, 143, 202, 202, 208, 208, 213, 227, 227, 228, 230, 230, 273, 349, 356, 402, 403, 496, 496, 496, 496, 555, 557, 570, 573, 580, 580, 582, 582, 592, 592, 593, 593, 597, 605], "ζ = 1/4*": [19, 19, 30, 56, 56, 88, 88, 88, 107, 107, 141, 141, 143, 143, 148, 197, 203, 203, 207, 207, 227, 227, 229, 229, 242, 268, 350, 355, 402, 403, 496, 496, 496, 496, 556, 557, 570, 573, 580, 580, 581, 581, 592, 592, 593, 593, 598, 604], "ζ = 1/2": [38, 38, 38, 38, 60, 60, 99, 99, 99, 99, 142, 142, 142, 142, 173, 173, 205, 205, 205, 205, 228, 228, 228, 228, 257, 257, 353, 353, 403, 403, 496, 496, 496, 496, 556, 556, 572, 572, 581, 581, 581, 581, 593, 593, 593, 593, 602, 602]}}, "density_of_states": {"bin_width_cm-1": 40, "percent_of_modes": [0, 0, 5, 5, 6, 9, 14, 10, 11, 2, 0, 0, 4, 11, 10, 12]}, "mean_frequency_cm-1": 369, "mean_frequency_by_element_cm-1": {"Ga": 148, "Ti": 286, "N": 553}, "debye_temperature_of_the_mean_frequency_K": 708, "widest_gap_cm-1": 93, "branch_groups": [{"branches": 30, "range_cm-1": [0, 403], "kinetic_energy_percent": {"Ti": 76, "Ga": 20}}, {"branches": 18, "range_cm-1": [496, 626], "kinetic_energy_percent": {"N": 94}}], "zero_point_energy_meV_per_atom": 68.6, "vibrational_free_energy_meV_per_atom": {"50 K": 69, "100 K": 68, "200 K": 61, "298 K": 46, "600 K": -33, "1000 K": -193}, "vibrational_entropy_J_per_K_mol_atoms": {"50 K": 0.6, "100 K": 3.2, "200 K": 10.5, "298 K": 17.2, "600 K": 32.1, "1000 K": 44.3}, "isochoric_heat_capacity_J_per_K_mol_atoms": {"50 K": 1.7, "100 K": 6.6, "200 K": 14.6, "298 K": 18.9, "600 K": 23.1, "1000 K": 24.3}, "isochoric_specific_heat_at_298_K_J_per_g_K": 0.498, "mean_on_site_force_constant_N_per_m": {"Ga": 103, "Ti": 252, "N": 259}, "rms_displacement_along_one_axis_at_298_K_Å": {"Ga": 0.081, "Ti": 0.053, "N": 0.057}, "rms_displacement_along_one_axis_at_0_K_Å": {"Ga": 0.043, "Ti": 0.037, "N": 0.048}, "rms_displacement_by_axis_at_298_K_Å": {"Ga": {"c": 0.057, "perpendicular to c": 0.09}, "Ti": {"c": 0.053, "perpendicular to c": 0.053}, "N": {"c": 0.059, "perpendicular to c": 0.057}}}, "structure": {"cell": {"a": 2.988, "c": 23.089}, "sites": [["Ga", "2c", "1/3", "2/3", 0.25], ["Ti", "4e", 0, 0, 0.156], ["Ti", "4f", "1/3", "2/3", 0.0545], ["N", "2a", 0, 0, 0], ["N", "4f", "1/3", "2/3", 0.6066]], "relaxed_in": "r²SCAN", "starting_structure": "a calculated one, made by putting other elements into a structure from the Materials Project or the Crystallography Open Database and relaxing it with the learned potential PET-OMat"}, "ground_state": {"method": "r²SCAN", "program": "dft", "energy_above_hull_meV_per_atom": 0, "magnetic_order": "none"}, "notes_on_the_results": {"notes": ["The zone's boundary is listed only where a wave doubles the cell. The softest mode there has 63% of its kinetic energy on Ti, 24% on Ga and 14% on N, and moves the atoms mostly perpendicular to c.", "It's calculated as a metal, without LO–TO splitting, so if the real crystal has a gap, the top of each band of modes may be too low.", "The remaining notes are on the crystal's structure and ground state.", "The ground state's bands, in r²SCAN, touch or overlap only slightly, and that functional can close a real gap."]}, "run_times": {"this_property": ["r²SCAN single point, 67 runs: from 20 s (16 atoms, 1,600 k-points) to 21 min (64 atoms, 400 k-points) on 16 vCPUs, summing to 8.4 h.", "phonopy, phonon spectrum and thermal properties from given force constants (16 atoms): 2 s on 4 vCPUs (Intel Xeon).", "phonopy, phonon density of states from given force constants (16 atoms): 4 s on 4 vCPUs (AMD EPYC).", "phonopy, phonon dispersion from given force constants (16 atoms): 4 s on 4 vCPUs (AMD EPYC).", "Together these used 134 vCPU-hours."]}}